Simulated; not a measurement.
{"formula": "Ag2ZnSeBr2", "space_group": "Cmc2_1", "property": "Bader charges", "method": {"name": "r²SCAN+rVV10, with Bader's analysis of the density", "program": "our DFT code", "known_error": "In our tests on over 100 crystals, our DFT code's and VASP's mean charges of an element differed by 0.01 e in the median, and by about 0.3 e at most, in perchlorates, where our DFT code's match a calculation with all the electrons."}, "notes": ["A Bader charge is not an oxidation state: in a salt it's usually smaller, and in an alloy it also counts how the atoms share the space.", "Our own script averages the atoms' charges, and gives any maximum of the density on a bond between two like atoms of a non-metal or metalloid to those atoms.", "The remaining notes are on the crystal's structure and ground state.", "r²SCAN+rVV10 puts Cu's and Ag's filled d levels too high, so such a compound's gap is typically 1 to 2 eV too narrow, and can close."], "structure": {"cell": {"a": 12.058, "b": 7.569, "c": 6.967}, "sites": [["Ag", "8b", 0.1272, 0.1728, 0], ["Zn", "4a", 0, 0.3469, 0.5268], ["Se", "4a", 0, 0.3775, 0.1869], ["Br", "8b", 0.1636, 0.1651, 0.6187]], "relaxed_in": "r²SCAN+rVV10", "starting_structure": "a calculated one from the Alexandria database"}, "values": {"mean_charges_e": {"Ag": 0.42, "Zn": 0.91, "Se": -0.72, "Br": -0.51}, "mean_basin_volumes_Å3": {"Ag": 23.4, "Zn": 14.2, "Se": 31.4, "Br": 33.2}}, "ground_state": {"method": "r²SCAN+rVV10", "program": "our DFT code", "energy_above_hull_meV_per_atom": 65, "magnetic_order": "none"}, "run_times": {"this_property": ["Our DFT code, r²SCAN+rVV10 single point with Bader charges (12 atoms, 120 k-points): 50 s on 4 vCPUs (Intel Xeon)."]}}